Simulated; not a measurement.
{"formula": "FeRu2Al3", "space_group": "P4/mmm", "property": "Bader charges", "method": {"name": "r²SCAN, with Bader's analysis of the density", "program": "our DFT code", "known_error": "In our tests on over 100 crystals, our DFT code's and VASP's mean charges of an element differed by 0.01 e in the median, and by about 0.3 e at most, in perchlorates, where our DFT code's match a calculation with all the electrons."}, "notes": ["Sites are numbered by element in the order of the structure's list, and are given only where an element's atoms differ by 0.05 e or more.", "A Bader charge is not an oxidation state: in a salt it's usually smaller, and in an alloy it also counts how the atoms share the space.", "Our own script averages the atoms' charges, and gives any maximum of the density on a bond between two like atoms of a non-metal or metalloid to those atoms.", "Electrons between the atoms, as in an electride, count as an atom's unless the density has a maximum there.", "The remaining notes are on the crystal's structure and ground state.", "r²SCAN puts the magnetic metals Cr, Fe and Co too low in energy beside many of their compounds, so one that has been made can seem unstable, most of all where that element is among its competing phases.", "r²SCAN can give a metal moments that are too large, or that the real one lacks, and can choose the wrong order."], "caution": "The crystal's structure or ground state is in some doubt; see the notes after the results.", "structure": {"cell": {"a": 3.06, "c": 8.461}, "sites": [["Fe", "1a", 0, 0, 0], ["Ru", "2g", 0, 0, 0.3213], ["Al", "1d", 0.5, 0.5, 0.5], ["Al", "2h", 0.5, 0.5, 0.1682]], "relaxed_in": "r²SCAN", "starting_structure": "a calculated one from the Alexandria database"}, "values": {"mean_charges_e": {"Fe": -0.85, "Ru": -2.4, "Al": 1.89}, "charges_of_unlike_sites_e": {"Al1": 1.99, "Al2": 1.83}, "mean_basin_volumes_Å3": {"Fe": 16.1, "Ru": 22.9, "Al": 5.8}}, "ground_state": {"method": "r²SCAN", "program": "our DFT code", "energy_above_hull_meV_per_atom": 62, "magnetic_order": "antiferromagnetic"}, "notes_on_the_results": {"notes": ["The remaining notes are on the crystal's structure and ground state.", "In its magnetic order, a distortion strains the crystal by up to 0.5%, which is averaged out in the structure that is given."]}, "run_times": {"this_property": ["Our DFT code, r²SCAN single point with Bader charges (12 atoms, 512 k-points, spin-polarised): 36 s on 16 vCPUs (AMD EPYC)."]}}